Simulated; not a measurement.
{"formula": "Tl2BaSn2Se4", "space_group": "C2/m", "property": "Mössbauer parameters", "of": {"nucleus": "119Sn"}, "method": {"name": "r²SCAN+rVV10", "program": "dft", "known_error": "In our tests its isomer shifts missed 27 measured ones by 0.12 mm/s on average, and its splittings were typically a quarter off, and too large for tin(II)."}, "notes": ["The parameters are for atoms at rest. Velocities are for the γ ray of 23.87 keV. The splitting has the sign of eQVzz, for the excited level's tabulated quadrupole moment Q of −132 mb (Stone, IAEA, INDC(NDS)-0833, 2021).", "The isomer shift is against CaSnO₃ or SnO₂, from the density at the nucleus by a straight line that is fitted to the measured shifts of 27 sites. How well it ranks similar crystals hasn't been tested.", "Spin–orbit coupling is left out, which can move the gradients at and beside Tl and Sn. In our tests it moved some heavy elements' by next to nothing, and Bi's in Bi₂Se₃ by over half.", "The remaining notes are on the crystal's structure and ground state.", "Without spin–orbit coupling, a narrow gap in r²SCAN+rVV10 of a compound of Sb, Te, Hg or Tl can be too wide as well as too narrow.", "With spin–orbit coupling a gap in r²SCAN+rVV10 is usually too narrow, so it needn't be nearer the real one than the gap without."], "structure": {"cell": {"a": 18.394, "b": 4.2, "c": 8.328, "beta": 119.29}, "sites": [["Tl", "4i", 0.108, 0, 0.5589], ["Ba", "2a", 0, 0, 0], ["Sn", "4i", 0.2929, 0, 0.9201], ["Se", "4i", 0.1967, 0, 0.2799], ["Se", "4i", 0.4431, 0, 0.218]], "relaxed_in": "r²SCAN+rVV10", "starting_structure": "a calculated one from the Alexandria database"}, "values": {"sites": {"Sn": {"isomer_shift_mm_per_s": 2.71, "quadrupole_splitting_mm_per_s": 0.82, "Vzz_1e21_V_per_m2": -9.9, "asymmetry": 0.01, "Vzz_axis": "along a"}}}, "ground_state": {"method": "r²SCAN+rVV10", "program": "dft", "energy_above_hull_meV_per_atom": 61, "magnetic_order": "none"}, "notes_on_the_results": {"notes": ["By Löwdin's projections, Sn's valence shell holds 1.57 s and 2.07 p electrons, of which the p orbital along the axis of Vzz holds 0.78 electrons, and the two across it 0.65 each on average. These counts move charge from anions to cations, so they compare only between sites with like neighbours, and to about 0.03 electron. In our tests an imbalance of under 0.2 electron followed the gradient poorly. In a few test crystals an s electron was worth about +3.6 mm/s of shift, and a p electron −0.4."]}, "run_times": {"this_property": ["r²SCAN+rVV10 single point with electric field gradients (9 atoms, 135 k-points): 44 s on 4 vCPUs (Intel Xeon).", "r²SCAN+rVV10 single point (9 atoms, 135 k-points): 59 s on 4 vCPUs (Intel Xeon).", "Together these used 6.9 vCPU-minutes."]}}